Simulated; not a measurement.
{"formula": "Cu2ZnGeSe2S2", "space_group": "Pmn2_1", "property": "point defect", "of": {"defect": "Cr on Zn's site"}, "method": {"name": "DD-RSH-CAM supercell at one k-point, with the atoms held where r²SCAN left them after a search in PBEsol, and corrected for its size", "program": "Our DFT code for the hybrid's energies, with VASP 6.6.1 for the search and the defect's orbitals, our DFT code for the band gap and the permittivities, and pydefect 0.10.1 for the correction", "known_error": "Only four levels of V to Ni in semiconductors were checked, which were 0.5 eV from measured ones on average and up to 1.2. Those checks against measurement, and any on this hybrid's levels in the notes, took its energies from VASP, and weren't repeated with our DFT code's, which are used here."}, "notes": ["Charges from +4 to −2 were calculated, in a supercell of 64 atoms whose images lie 12.0 Å apart. There, at one mean-value k-point, away from Γ, VASP relaxed 39 defect structures with PBEsol, and then, with r²SCAN, the best at each charge that the defect held. A relaxation stops, often at its first step in the second functional, once it is predicted to gain under 4 meV more in the first or 8 meV in the second, and that gain is counted. One that runs out of steps may have up to 50 meV left. The size correction (after Kumagai and Oba) uses a static permittivity of 10.4 to 11.2 by axis.", "Where Cr has a partly filled d or f shell, its levels are less sure, since its structures and spins come from semilocal functionals, and a hybrid too can misplace such a shell.", "Only the nearest neighbours are listed, so longer bonds may be left out.", "The remaining notes are on the crystal's structure and ground state.", "r²SCAN puts Cu's and Ag's filled d levels too high, so such a compound's gap is typically 0.6 to 1.1 eV too narrow, and can close."], "caution": "Some of these results are doubtful; see the notes after them.", "structure": {"cell": {"a": 7.672, "b": 6.646, "c": 6.309}, "sites": [["Cu", "4b", 0.249, 0.1895, 0], ["Zn", "2a", 0, 0.3541, 0.485], ["Ge", "2a", 0, 0.6616, 0.9889], ["Se", "4b", 0.2479, 0.8385, 0.1195], ["S", "2a", 0, 0.3431, 0.1126], ["S", "2a", 0, 0.6768, 0.6288]], "relaxed_in": "r²SCAN", "starting_structure": "a calculated one from the Materials Project"}, "values": {"host_band_gap_eV": 1.99, "stable_charges": null, "transition_levels": [{"charges": "+1/0", "above_valence_band_eV": null, "below_conduction_band_eV": null}, {"charges": "0/-1", "above_valence_band_eV": 1.99, "below_conduction_band_eV": 0.01}]}, "ground_state": {"method": "r²SCAN", "program": "our DFT code", "energy_above_hull_meV_per_atom": 7, "magnetic_order": "none"}, "notes_on_the_results": {"notes": ["VASP then ran DD-RSH-CAM on six of the defect's structures and on the perfect cell, with the atoms held. Those are the states that were stable in r²SCAN or might become so, with any other spin that lay lowest in PBEsol but that neither of the two could hold, and the hybrid hasn't tested any other charge. The valence-band top is the perfect cell's highest level, moved by r²SCAN's step from its k-point to the true top, and the gap of 2.0 eV is DD-RSH-CAM's by our DFT code. DD-RSH-CAM's share of exact exchange falls from 100% at short range to 12% at long range, which is the inverse of the crystal's electronic permittivity, and is half way between at 0.4 Å. In our tests DD-RSH-CAM gives Cu₂O its measured gap, but makes those of CuCl, CuBr and CuI 0.5 to 0.8 eV too wide. Our DFT code then ran each of VASP's DD-RSH-CAM supercells again, with its own PAW files, starting from VASP's spins, and sought no other spin. The hybrid's energies and forces, the potentials for its size corrections and the perfect cell's levels are all our DFT code's. VASP's runs give only the shapes and heights of the defect's orbitals, which decide whether a state counts, and the atoms' shares of the spin.", "A carrier is widely spread in the hybrid. In so small a cell its exchange with itself and the size correction then make its level too deep, so that isn't settled.", "As the Fermi level rises through the gap, the defect's charge seems to go from +1 to 0, then −1. (+1/0) isn't settled, and came out 0.06 eV above the valence-band top and 1.93 eV below the conduction-band bottom. (0/−1) lies 1.99 eV above the valence-band top and 0.01 eV below the conduction-band bottom.", "Counting from the valence-band top, the study from r²SCAN's energies, in HSE06's gap of 1.5 eV, has (+1/0) at 0.60 eV; (0/−1) at 1.25 eV. That puts (+1/0) 0.85 eV and (0/−1) 0.20 eV below HSE06's conduction-band bottom.", "At a charge of +1, with three unpaired electrons and 80% of the atoms' spin on one Cr, it has 2 S at 2.32 to 2.37 Å and 2 Se at 2.50 Å, where Zn had 2 S at 2.34 Å and 2 Se at 2.47 Å. At a charge of 0, with four unpaired electrons and 95% of the atoms' spin on one Cr, it has 2 S at 2.39 Å and 2 Se at 2.53 Å, where Zn had 2 S at 2.34 Å and 2 Se at 2.47 Å. At a charge of −1, with five unpaired electrons and 92% of the atoms' spin on one Cr, it has 2 S at 2.39 Å and 2 Se at 2.57 Å, where Zn had 2 S at 2.34 Å and 2 Se at 2.47 Å.", "In DD-RSH-CAM some of the charge is in a band at a charge of +2, so that state is left out.", "At a charge of +1 a carrier has a wide orbital, which in so small a cell gains up to 0.19 eV too much by exchange with itself, so it may be bound that much less.", "The level (0/−1) lies so near the conduction-band bottom that the charge −1 may not be stable.", "The remaining notes are on the crystal's structure and ground state.", "Learned potentials relaxed some other structures of this formula and put them higher, and DFT didn't calculate them, so one may still be lower."]}, "run_times": {"this_property": ["Our DFT code, r²SCAN DFPT permittivity and Born charges with their ground state (16 atoms, 120 k-points, further k-points of its own for the field's response): 2.3 min on 16 vCPUs (AMD EPYC).", "Our DFT code, RPA@r²SCAN dielectric matrix at one q-point with its ground state (16 atoms, 2 k-points, 1,342 empty bands, 150 eV screening cutoff): 44 s on 16 vCPUs (Intel Xeon).", "Our DFT code, DD-RSH-CAM single point (16 atoms, 54 k-points): 5.5 min on 16 vCPUs (Intel Xeon).", "Our DFT code, r²SCAN single point (16 atoms, 36 k-points): 24 s on 4 vCPUs (Intel Xeon Platinum 8488C).", "Our DFT code, HSE06 single point (16 atoms, 54 k-points): 2.1 min on 16 vCPUs (Intel Xeon).", "Our DFT code, r²SCAN single point with band energies (16 atoms, 64 k-points, bands at 4 k-points): 47 s on 4 vCPUs (Intel Xeon Platinum 8259CL).", "Our DFT code, r²SCAN DFPT Γ-point phonons, permittivity and Born charges with their ground state (16 atoms, 120 k-points, further k-points of its own for the field's response): 3.0 min on 16 vCPUs (AMD EPYC).", "pydefect, finite-size charge corrections, 42 runs: 1 to 3 s each on 4 vCPUs (AMD EPYC), summing to 90 s.", "pydefect, finite-size charge corrections, 5 runs: 2 to 3 s each on 16 vCPUs, summing to 13 s.", "Our DFT code, DD-RSH-CAM single point of a supercell, 7 runs (64 atoms, 1 k-point): from 7.9 min to 48 min (spin-polarised) on 4 vCPUs (Intel Xeon), summing to 3.1 h.", "Its runs, timed or not, include those on the perfect crystal, and the semilocal search for the defect's structures."]}}